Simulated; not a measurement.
{"formula": "Na2PbO2", "space_group": "Pbcn", "property": "effective masses", "method": {"name": "r²SCAN without spin–orbit coupling or phonons, as the bare bands' conductivity masses, averaged over each edge's carriers at 300 K", "program": "The DFT code and BoltzTraP2 26.3.1", "known_error": "We have no test on bands as narrow as its holes', whose masses depend strongly on the functional, and whose real carriers often hop as small polarons, while in our tests the electrons' masses of 12 semiconductors were 8% off HSE06's."}, "notes": ["A carrier's mass is the harmonic mean over directions.", "The distance to the next band is the least at one k-point, among the states within 0.1 eV of the edge.", "Coordinates of k are in the reciprocal axes of the conventional cell.", "The remaining notes are on the crystal's structure and ground state.", "The gap in r²SCAN is typically 20 to 30% too narrow, by our tests."], "caution": "Some of these results are doubtful; see the notes after them.", "structure": {"cell": {"a": 16.845, "b": 6.886, "c": 5.947}, "sites": [["Na", "4c", 0, 0.1217, 0.25], ["Na", "4c", 0, 0.6275, 0.25], ["Na", "8d", 0.1351, 0.3724, 0.083], ["Pb", "8d", 0.1622, 0.1359, 0.5673], ["O", "8d", 0.0857, 0.3535, 0.4358], ["O", "8d", 0.0965, 0.1021, 0.8898]], "relaxed_in": "r²SCAN", "starting_structure": "a calculated one from the Materials Project"}, "values": {"electron_mass_mₑ": 1.2, "electron_masses_by_direction_mₑ": {"along c": 0.99, "along a": 1.2, "along b": 1.5}, "electron_density_of_states_mass_mₑ": 2.5, "effective_density_of_conduction_states_at_300_K_per_cm3": 9.6e+19, "conduction_bottom_at": "zone-boundary point k = (0, 0, 0.5)", "distance_to_the_next_conduction_band_eV": 0.0, "hole_mass_mₑ": 3.4, "hole_masses_by_direction_mₑ": {"along a": 1.7, "along c": 5.6, "along b": 8.1}, "hole_density_of_states_mass_mₑ": 5.5, "effective_density_of_valence_states_at_300_K_per_cm3": 3.2e+20, "valence_top_at": "near k = (0, 0.17, 0)", "distance_to_the_next_valence_band_eV": 0.0}, "ground_state": {"method": "r²SCAN", "program": "dft", "energy_above_hull_meV_per_atom": 0, "magnetic_order": "none"}, "notes_on_the_results": {"notes": ["Two bands meet at the conduction bottom, to within 5 meV.", "HSE06 puts the valence top near k = (0, 0.33, 0), so the holes' masses may differ from these.", "The remaining notes are on the crystal's structure and ground state.", "Learned potentials relaxed some other structures of this formula and put them higher, and DFT didn't calculate them, so one may still be lower."]}, "run_times": {"this_property": ["r²SCAN single point with band energies, 6 runs (40 atoms, 18 k-points): from 16 s (bands at 24 k-points) to 2.1 min (bands at 320 k-points) on 16 vCPUs (AMD EPYC), summing to 7.7 min.", "r²SCAN single point with band energies (40 atoms, 18 k-points, bands at 2 k-points): 22 s on 4 vCPUs (AMD EPYC).", "BoltzTraP2, band interpolation and Boltzmann transport (40 atoms, 12 bands, 551 irreducible k-points): 11 s on 4 vCPUs (Intel Xeon).", "Together these used 2.1 vCPU-hours."]}}